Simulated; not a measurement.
{"formula": "CaNiCu", "space_group": "Imma", "property": "plasma frequency and Fermi velocity", "method": {"name": "r²SCAN", "program": "The DFT code and BoltzTraP2 26.3.1", "known_error": "In our tests on 28 metals, its plasma frequencies missed the measured ones by 13% in the median and were mostly too high, most of all in the magnets Fe and FeSn, at 1.7 and 2.6 times the measured."}, "notes": ["BoltzTraP2 interpolated the bands from 865 irreducible k-points. The sums over the Fermi surface are at 300 K, without spin–orbit coupling. The plasma frequency is Drude's, unscreened. All electrons are taken to have one mean free path λ, which isn't calculated. Correlations that make electrons heavier are left out."], "values": {"plasma_frequency_eV": 3.61, "rms_fermi_velocity_1e5_m_per_s": 4.93, "resistivity_times_mean_free_path_1e-16_ohm_m2": 19.2, "lowest_plasma_frequency_eV": 3.34, "highest_plasma_frequency_eV": 3.8, "resistivity_times_mean_free_path_along_best_axis_1e-16_ohm_m2": 17.9, "resistivity_times_mean_free_path_along_worst_axis_1e-16_ohm_m2": 21.3}, "structure": {"cell": {"a": 5.072, "b": 5.179, "c": 7.237}, "sites": [["Ca", "4e", 0, 0.25, 0.6269], ["Ni", "4a", 0, 0, 0], ["Cu", "4c", 0.25, 0.25, 0.25]], "relaxed_in": "r²SCAN", "starting_structure": "a calculated one from the Open Quantum Materials Database"}, "ground_state": {"method": "r²SCAN", "program": "dft", "energy_above_hull_meV_per_atom": 7, "magnetic_order": "none"}, "notes_on_the_results": {"notes": ["The plasma frequency is 3.80 eV along a, 3.68 along c and 3.34 along b, with a root mean square of 3.61. On their own k-mesh, these sums have 0.32 states per eV and atom at the Fermi level.", "The resistivity times λ is 17.9 × 10⁻¹⁶ Ω m² along a, 18.7 along c and 21.3 along b, with a harmonic mean of 19.2."]}, "run_times": {"this_property": ["r²SCAN single point with band energies, 3 runs (6 atoms, 8×8×8 k-mesh): from 19 s (bands at 125 k-points) to 47 s (bands at 320 k-points) on 4 vCPUs (AMD EPYC), summing to 1.7 min.", "r²SCAN single point with band energies, 2 runs (6 atoms, 8×8×8 k-mesh): 12 s (bands at 343 k-points) and 13 s (bands at 865 k-points) on 16 vCPUs (AMD EPYC).", "BoltzTraP2, band interpolation and Boltzmann transport, 3 runs (6 atoms, 8 bands): from 8 s (125 irreducible k-points) to 14 s (865 irreducible k-points) on 4 vCPUs (AMD EPYC), summing to 30 s.", "Together these used 16 vCPU-minutes."]}}